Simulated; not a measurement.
{"material": "amorphous Be₀.₅Hf₀.₅O₁.₂₉N₀.₁₄ on 4H-SiC", "family": "amorphous insulators on GaN and silicon carbide", "design": {"channel": "4H-SiC", "host": "Be", "guest": "Hf", "share": 0.5, "nitrogen": 0.1}, "what": "one cell of amorphous Be₀.₅Hf₀.₅O₁.₂₉N₀.₁₄", "formula": "Be24Hf24N6O63", "method": "Quenched from the melt with the learned potential PET-MAD, which also gave the vibrations, and relaxed with its cell in r²SCAN (our DFT code). The gap with vibrations is from one snapshot, so its difference from the gap at rest is noisy. A gap is at Γ. It passes over one filled level for every 20 anions, and up to as many empty ones that are spread over fewer than ten atoms. The optical permittivity is from r²SCAN in VASP.", "check_against_measurements": {"summary": "Barriers for holes were compared with 18 photoemission values from three groups, mostly of simple oxides on GaN. A change of insulator within one group's values was 0.63 eV off, against 1.03 eV for predicting no change, but among the metal oxides alone it was hardly better than predicting no change. Barriers for electrons failed the same check (1.6 eV off, no better than no change), and oxynitrides, the interface's own dipole and the other properties are unchecked.", "properties": {"barrier for holes": {"bar": "missed, with an error in a change of 0.63 eV, where 0.5 was allowed and predicting no change gives 1.03", "least_change_taken_as_resolved": "0.65 eV"}}, "failed": {"barrier for electrons": "an error in a change of 1.63 eV, against a bar of 0.50 and 1.60 for predicting no change"}}, "known_limit": "Against 12 measured cases on GaN and SiC, ten of this method's conduction edges were within about 0.8 eV, as often high as low. MgO's was about 3 eV too low, and that of an oxide of Al and Ti 1.5 eV too high. So a change in the barrier for electrons between insulators was no better than predicting none.", "caveats": ["By our own rule, a cell is partly crystallised if its cations' strongest Bragg peak is over half a perfect crystal's. Glassy ones have 0.15 to 0.4 of it, and some lie between.", "The hybrid's gaps of these glasses can miss those of real films by about 2 eV either way. Silica's is 9.9 eV against a measured 8.9 (Afanas'ev and Stesmans, 2000), and MgO's barriers on GaN are 2.3 eV for holes and 0.1 for electrons, against a measured 1.2 and 2.8 (Supardan and colleagues, 2019)."], "quench_ps": 14.1, "partly_crystallised": false, "density_g_cm3": 7.27, "optical_permittivity_zz": 3.914, "gap_ev": {"r2scan": 4.343, "hse06": 5.328, "dielectric_dependent_pbe0": 6.134, "dielectric_dependent_pbe0_with_vibrations": 6.048}, "cations": {"Be": {"anions_around": 3.583, "median_bond_angstrom": 1.616}, "Hf": {"anions_around": 6.333, "median_bond_angstrom": 2.1}}, "largest_force_left_ev_angstrom": 0.054, "structure_from_learned_potential": {"lattice_angstrom": [[10.865, 0.0, 0.0], [0.0, 10.865, 0.0], [0.0, 0.0, 10.865]], "sites_fractional": [["O", 0.7301, 0.5098, 0.2612], ["O", 0.473, 0.524, 0.2521], ["O", 0.4775, 0.7989, 0.8274], ["O", 0.6231, 0.9423, 0.6881], ["Be", 0.4054, 0.6759, 0.5918], ["O", 0.649, 0.6378, 0.1061], ["O", 0.5481, 0.248, 0.7481], ["Be", 0.5108, 0.158, 0.8495], ["Hf", 0.6338, 0.7549, 0.6951], ["Be", 0.8145, 0.4487, 0.615], ["O", 0.7122, 0.728, 0.8582], ["Be", 0.3607, 0.6082, 0.2488], ["Hf", 0.9936, 0.2846, 0.4399], ["O", 0.9012, 0.7829, 0.0118], ["Be", 0.8616, 0.2655, 0.1819], ["O", 0.0697, 0.1894, 0.2914], ["Be", 0.7508, 0.3948, 0.3465], ["Hf", 0.6953, 0.1345, 0.3664], ["Be", 0.6985, 0.2531, 0.7116], ["Be", 0.1846, 0.4028, 0.2468], ["O", 0.1817, 0.8707, 0.8373], ["O", 0.956, 0.2023, 0.0913], ["O", 0.5239, 0.612, 0.6603], ["O", 0.3019, 0.5971, 0.5151], ["Hf", 0.9984, 0.2184, 0.7487], ["Hf", 0.9827, 0.9009, 0.8771], ["O", 0.5402, 0.0338, 0.3792], ["N", 0.8011, 0.1642, 0.7854], ["O", 0.767, 0.3191, 0.0824], ["O", 0.2238, 0.5556, 0.2439], ["O", 0.6291, 0.8616, 0.1533], ["Be", 0.5144, 0.2391, 0.6015], ["O", 0.509, 0.3814, 0.5693], ["Hf", 0.5646, 0.7636, 0.9991], ["Hf", 0.7841, 0.6567, 0.3861], ["O", 0.4193, 0.6307, 0.0016], ["Hf", 0.5486, 0.446, 0.7491], ["Hf", 0.9969, 0.5117, 0.7845], ["N", 0.8418, 0.2749, 0.3309], ["O", 0.1856, 0.7429, 0.0649], ["O", 0.6063, 0.6863, 0.3557], ["O", 0.2973, 0.9684, 0.3708], ["O", 0.3975, 0.8857, 0.0689], ["O", 0.9351, 0.5462, 0.1458], ["O", 0.1712, 0.022, 0.1683], ["Be", 0.4239, 0.2267, 0.0326], ["Hf", 0.2429, 0.1357, 0.3003], ["O", 0.9592, 0.6426, 0.4536], ["O", 0.8445, 0.8062, 0.3013], ["O", 0.7615, 0.7539, 0.5543], ["N", 0.2028, 0.2284, 0.7276], ["Hf", 0.231, 0.3533, 0.9019], ["Hf", 0.7542, 0.159, 0.9755], ["Be", 0.8529, 0.6932, 0.9017], ["Hf", 0.1002, 0.5656, 0.087], ["O", 0.605, 0.317, 0.3545], ["Hf", 0.5345, 0.0213, 0.1088], ["O", 0.9593, 0.1315, 0.5771], ["O", 0.1633, 0.566, 0.8997], ["O", 0.1027, 0.5588, 0.6351], ["O", 0.1464, 0.7655, 0.3313], ["Be", 0.2301, 0.6076, 0.6384], ["Be", 0.6122, 0.3973, 0.4822], ["O", 0.123, 0.7886, 0.5736], ["Be", 0.2173, 0.8363, 0.6791], ["O", 0.2975, 0.7068, 0.7104], ["O", 0.6059, 0.4791, 0.9271], ["O", 0.3863, 0.7434, 0.2805], ["N", 0.0311, 0.3478, 0.8809], ["O", 0.7226, 0.3927, 0.71], ["O", 0.3034, 0.1903, 0.953], ["O", 0.3992, 0.1634, 0.5572], ["Hf", 0.2517, 0.0649, 0.8122], ["O", 0.4108, 0.1575, 0.1813], ["Be", 0.5313, 0.9409, 0.8223], ["Be", 0.0231, 0.0996, 0.1834], ["Be", 0.2624, 0.1986, 0.5935], ["Hf", 0.8124, 0.8952, 0.1351], ["N", 0.1497, 0.3822, 0.0908], ["O", 0.4261, 0.3714, 0.0635], ["Be", 0.0655, 0.0625, 0.5131], ["Hf", 0.2557, 0.8543, 0.197], ["O", 0.8709, 0.5509, 0.9198], ["Be", 0.0335, 0.3073, 0.0315], ["O", 0.9803, 0.7171, 0.8069], ["Be", 0.4863, 0.7497, 0.3825], ["O", 0.0304, 0.9521, 0.4385], ["O", 0.0866, 0.4268, 0.3708], ["O", 0.93, 0.0004, 0.2273], ["Be", 0.9081, 0.9408, 0.3593], ["Hf", 0.7818, 0.0389, 0.6343], ["O", 0.4358, 0.045, 0.8104], ["Be", 0.4651, 0.4856, 0.9744], ["O", 0.0599, 0.0692, 0.8509], ["N", 0.562, 0.1699, 0.9866], ["Hf", 0.4181, 0.9823, 0.5086], ["O", 0.4607, 0.7961, 0.5206], ["O", 0.2921, 0.3219, 0.3104], ["Hf", 0.9426, 0.7332, 0.6214], ["O", 0.1701, 0.1622, 0.4871], ["Hf", 0.2912, 0.7196, 0.9014], ["O", 0.7431, 0.4629, 0.4815], ["O", 0.6694, 0.1822, 0.5632], ["O", 0.2738, 0.9649, 0.6416], ["Be", 0.6017, 0.5939, 0.2408], ["O", 0.8567, 0.002, 0.9807], ["Hf", 0.7651, 0.5015, 0.061], ["Be", 0.121, 0.8494, 0.4424], ["O", 0.8586, 0.5757, 0.6731], ["O", 0.8992, 0.9071, 0.7087], ["O", 0.7047, 0.0849, 0.1767], ["Hf", 0.4562, 0.3437, 0.2425], ["O", 0.9498, 0.3637, 0.6213], ["O", 0.7984, 0.0066, 0.4455], ["O", 0.3819, 0.4456, 0.8418], ["O", 0.6101, 0.9438, 0.9463], ["Hf", 0.1382, 0.599, 0.4223]]}, "structure_after_r2scan": {"lattice_angstrom": [[10.754, -0.056, 0.14], [-0.056, 11.26, -0.047], [0.14, -0.047, 10.551]], "sites_fractional": [["O", 0.7285, 0.4928, 0.2352], ["O", 0.4745, 0.5201, 0.2463], ["O", 0.4742, 0.8062, 0.8344], ["O", 0.6157, 0.9433, 0.6829], ["Be", 0.4083, 0.6804, 0.5848], ["O", 0.6508, 0.6388, 0.0999], ["O", 0.5405, 0.2515, 0.749], ["Be", 0.5102, 0.1575, 0.8491], ["Hf", 0.6244, 0.7586, 0.6947], ["Be", 0.8179, 0.4461, 0.6115], ["O", 0.7113, 0.7226, 0.8601], ["Be", 0.3651, 0.6081, 0.2465], ["Hf", 0.9932, 0.2822, 0.4346], ["O", 0.9, 0.7911, 0.0201], ["Be", 0.8625, 0.2642, 0.171], ["O", 0.0745, 0.19, 0.2853], ["Be", 0.752, 0.3902, 0.3328], ["Hf", 0.6981, 0.1383, 0.3647], ["Be", 0.6944, 0.2546, 0.7103], ["Be", 0.1788, 0.4054, 0.2472], ["O", 0.1821, 0.8735, 0.8445], ["O", 0.9587, 0.1993, 0.0824], ["O", 0.5211, 0.6121, 0.6594], ["O", 0.3086, 0.6021, 0.5092], ["Hf", 0.9997, 0.2215, 0.7454], ["Hf", 0.9815, 0.9025, 0.8758], ["O", 0.5428, 0.0343, 0.3589], ["N", 0.7968, 0.1668, 0.7823], ["O", 0.7743, 0.318, 0.0663], ["O", 0.2277, 0.5554, 0.2441], ["O", 0.6288, 0.8631, 0.1632], ["Be", 0.5153, 0.2349, 0.5979], ["O", 0.5052, 0.3748, 0.5597], ["Hf", 0.5631, 0.7693, 0.0083], ["Hf", 0.815, 0.6486, 0.3501], ["O", 0.418, 0.6304, 0.9989], ["Hf", 0.5401, 0.4457, 0.7342], ["Hf", 0.0068, 0.5164, 0.7901], ["N", 0.8428, 0.2738, 0.3221], ["O", 0.1859, 0.7417, 0.0765], ["O", 0.6251, 0.6721, 0.3508], ["O", 0.3086, 0.9688, 0.3685], ["O", 0.4008, 0.8865, 0.0774], ["O", 0.9534, 0.5974, 0.221], ["O", 0.1764, 0.0155, 0.17], ["Be", 0.4175, 0.2193, 0.0353], ["Hf", 0.2466, 0.131, 0.2985], ["O", 0.9595, 0.641, 0.4661], ["O", 0.8516, 0.8164, 0.3068], ["O", 0.7559, 0.75, 0.5599], ["N", 0.2076, 0.2259, 0.7288], ["Hf", 0.2343, 0.3468, 0.908], ["Hf", 0.7516, 0.1529, 0.9753], ["Be", 0.8561, 0.6968, 0.9159], ["Hf", 0.0884, 0.5777, 0.0978], ["O", 0.6045, 0.3138, 0.3446], ["Hf", 0.5327, 0.0212, 0.122], ["O", 0.958, 0.1315, 0.573], ["O", 0.1595, 0.5791, 0.9012], ["O", 0.1152, 0.5477, 0.6349], ["O", 0.1536, 0.7629, 0.3469], ["Be", 0.2392, 0.6052, 0.6399], ["Be", 0.6145, 0.3955, 0.4719], ["O", 0.1084, 0.7914, 0.5922], ["Be", 0.2146, 0.8366, 0.6846], ["O", 0.2971, 0.7117, 0.7086], ["O", 0.5919, 0.4716, 0.9241], ["O", 0.3991, 0.7381, 0.2777], ["N", 0.0335, 0.3522, 0.876], ["O", 0.7171, 0.3908, 0.7055], ["O", 0.2935, 0.1854, 0.9598], ["O", 0.404, 0.156, 0.5517], ["Hf", 0.2491, 0.0646, 0.8121], ["O", 0.4095, 0.1621, 0.1836], ["Be", 0.529, 0.944, 0.8267], ["Be", 0.0231, 0.1041, 0.1796], ["Be", 0.2674, 0.1945, 0.59], ["Hf", 0.8124, 0.9047, 0.1402], ["N", 0.1297, 0.3961, 0.0954], ["O", 0.4051, 0.3679, 0.0545], ["Be", 0.0664, 0.0634, 0.5108], ["Hf", 0.2585, 0.8535, 0.2108], ["O", 0.8921, 0.5597, 0.9588], ["Be", 0.0252, 0.3145, 0.0286], ["O", 0.9739, 0.719, 0.814], ["Be", 0.5074, 0.7435, 0.375], ["O", 0.0355, 0.9517, 0.4402], ["O", 0.0855, 0.4249, 0.375], ["O", 0.9315, 0.0088, 0.2298], ["Be", 0.9115, 0.9446, 0.3621], ["Hf", 0.7799, 0.0374, 0.6368], ["O", 0.4358, 0.046, 0.8127], ["Be", 0.4482, 0.4879, 0.969], ["O", 0.0548, 0.0666, 0.835], ["N", 0.5581, 0.1683, 0.9914], ["Hf", 0.4289, 0.9783, 0.5094], ["O", 0.4746, 0.7953, 0.5173], ["O", 0.2856, 0.3214, 0.3075], ["Hf", 0.9252, 0.7309, 0.63], ["O", 0.174, 0.1573, 0.4863], ["Hf", 0.2883, 0.7229, 0.906], ["O", 0.7468, 0.4581, 0.4706], ["O", 0.6636, 0.1805, 0.5614], ["O", 0.2789, 0.9587, 0.6391], ["Be", 0.6069, 0.5855, 0.2369], ["O", 0.8592, 0.0029, 0.9784], ["Hf", 0.737, 0.4909, 0.0361], ["Be", 0.1122, 0.8433, 0.4573], ["O", 0.8626, 0.5654, 0.6841], ["O", 0.888, 0.9077, 0.7118], ["O", 0.71, 0.0844, 0.1709], ["Hf", 0.45, 0.347, 0.2388], ["O", 0.9475, 0.3581, 0.6156], ["O", 0.7964, 0.0114, 0.4443], ["O", 0.3722, 0.4498, 0.8338], ["O", 0.6123, 0.9471, 0.951], ["Hf", 0.1375, 0.594, 0.4242]]}, "run_times": ["r²SCAN and HSE06 on the channel's crystal in our DFT code (8 atoms): 8 s on 16 vCPUs (Intel Xeon).", "melt, quench and vibrations of the glass with PET-MAD, 6 runs (117 atoms): 2,008 to 2,180 s each on 4 vCPUs (AMD EPYC, Intel Xeon).", "r²SCAN relaxation of the glass in our DFT code, 6 runs (117 atoms): 238 to 533 s each on 16 vCPUs (Intel Xeon).", "levels of the glass in our DFT code, once with HSE06 and twice with dielectric-dependent PBE0, 6 runs (117 atoms): 568 to 757 s each on 16 vCPUs (Intel Xeon).", "melt and quench of the insulator on the channel with PET-MAD, 10 runs (291 atoms): 993 to 1,577 s each on 16 vCPUs (AMD EPYC).", "r²SCAN relaxation of the stack in our DFT code, 10 runs (387 atoms): 249 to 673 s each on 16 vCPUs (Intel Xeon)."]}